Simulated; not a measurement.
{"formula": "Rh5Zn2Al", "space_group": "I4/mmm", "property": "optical response and colour of a metal", "method": {"name": "r²SCAN", "program": "dft", "known_error": "In our tests on 21 metals, its reflectance near 633 nm missed the measured one by 4 percentage points in the median, but by 19 to 28 in copper, TiN and AuAl₂, and in an earlier test by 38 in VN."}, "notes": ["The spectrum is that of independent particles, without local fields or spin–orbit coupling. The free electrons' damping isn't calculated, but taken as 0.1 eV. The transitions between bands are smeared by 0.1 eV, and their lifetimes, which would smooth peaks and dips, are left out.", "A reflectance is a flat surface's at normal incidence, and the colour is that of its mirror reflection in daylight. They and ε are means over polarisations. The film is free-standing and has that mean ε, and the sunlight is AM1.5G. The sphere is far smaller than the wavelength, and a value for a range is a mean over photon energy.", "The lowest plasmon is taken as the first energy at which ε₁ rises through zero with an ε₂ under 2, or under 5 if that zero is sharp."], "structure": {"cell": {"a": 3.942, "c": 13.938}, "sites": [["Rh", "2a", 0, 0, 0], ["Rh", "8g", 0, 0.5, 0.1259], ["Zn", "4e", 0, 0, 0.2508], ["Al", "2b", 0, 0, 0.5]], "relaxed_in": "r²SCAN", "starting_structure": "a calculated one from the Alexandria database"}, "values": {"unscreened_plasma_energy_of_free_electrons_eV": 4.43, "least_unscreened_plasma_energy_over_polarisations_eV": 3.81, "polarisation_of_plasmon_and_onset": "across c", "lowest_plasmon_eV": null, "interband_onset_eV": null, "reflectance_percent": {"450 nm": 63, "550 nm": 64, "633 nm": 70, "650 nm": 70}, "permittivity_at_633_nm": {"ε1": -15, "ε2": 31}, "interband_ε2": {"0.5 eV": 79, "0.75 eV": 49, "1 eV": 44, "1.25 eV": 56, "1.5 eV": 48, "2 eV": 29, "3 eV": 13, "5 eV": 6.2}, "plasmonic_quality_−ε1/ε2_at_633_nm": 0.49, "colour_CIELAB": {"L*": 85, "a*": 2, "b*": 2, "C*": 2}, "sunlight_absorbed_by_an_opaque_piece_percent": 32, "daylight_through_a_10_nm_film_percent": 16, "width_of_hyperbolic_range_eV": 0.0, "absorption_of_a_small_sphere_in_water_um2_per_um3": {"400 to 700 nm": 12, "700 to 1350 nm": 3.0}, "mean_interband_ε2_from_800_to_2500_nm": 53}, "ground_state": {"method": "r²SCAN", "program": "dft", "energy_above_hull_meV_per_atom": 103, "magnetic_order": "none"}, "notes_on_the_results": {"notes": ["The free electrons' plasma energy is 4.43 eV (4.7 across c and 3.8 along c). The plasmon is given for light polarised across c, where the crystal conducts best. That polarisation's ε₁ first rises through zero at 0.92 eV, but with an ε₂ of 43 that is too damped to count as a plasmon. That polarisation has no plasmon up to 24 eV.", "Up to 8 eV, the mean ε₂ of the transitions between bands has a local peak of 55 at 1.3 eV. For light polarised across c, the ε₂ of the transitions between bands is already over 1 at 0.3 eV, the lowest energy that is looked at, so no onset is given.", "At 633 nm, depending on the polarisation, it reflects 68% across c and 74% along c, a contrast of 6 points.", "The absorption of a small sphere of it in water has no strong, clear peak between 0.5 and 5 eV, but rises to 88 μm² per μm³ by 5 eV. The sphere's plasmon needs ε₁ near −3.5 and a small ε₂.", "From 7.25 eV to 8 eV, the highest that is looked at, ε₁ is negative for one polarisation and positive for another, and that is the widest of several such stretches. But to count as hyperbolic it has to be larger in size than ε₂ in both, and no such range is 0.05 eV wide. Within that stretch it comes nearest at 7.99 eV, where ε is 0.19 + 4.2i across c and −0.20 + 3.8i along c."]}, "run_times": {"this_property": ["r²SCAN single point with independent-particle optics (8 atoms, 512 k-points, 117 bands, k·p interpolation between the k-points): 2.3 min on 4 vCPUs (Intel Xeon)."]}}